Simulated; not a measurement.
{"formula": "Ba6Nb5S17", "space_group": "P1", "property": "a calculation that gave no result", "of": {"calculation": "a core-hole calculation", "settings": {"element": "Ba", "functional": "hse06"}}, "method": {"name": "a core-hole calculation in HSE06, for the crystal as relaxed in r²SCAN+rVV10", "program": "dft"}, "notes": ["The remaining notes are on the crystal's structure and ground state.", "r²SCAN+rVV10 can choose the wrong magnetic order, or give one to a crystal that really has none."], "caution": "The crystal's structure or ground state is in some doubt; see the notes after the results.", "structure": {"cell": {"a": 8.772, "b": 8.949, "c": 8.915, "alpha": 83.53, "beta": 82.62, "gamma": 84.69}, "sites": [["Ba", "1a", 0, 0, 0], ["Ba", "1a", 0.1486, 0.8399, 0.5011], ["Ba", "1a", 0.3308, 0.3667, 0.331], ["Ba", "1a", 0.494, 0.175, 0.8656], ["Ba", "1a", 0.6635, 0.6719, 0.6834], ["Ba", "1a", 0.8201, 0.519, 0.178], ["Nb", "1a", 0.0838, 0.4223, 0.7559], ["Nb", "1a", 0.2454, 0.6074, 0.9166], ["Nb", "1a", 0.4342, 0.7804, 0.118], ["Nb", "1a", 0.7703, 0.0938, 0.3866], ["Nb", "1a", 0.9028, 0.2568, 0.5981], ["S", "1a", 0.0051, 0.1944, 0.3319], ["S", "1a", 0.1616, 0.3425, 0.0069], ["S", "1a", 0.1564, 0.6768, 0.1708], ["S", "1a", 0.1719, 0.173, 0.6564], ["S", "1a", 0.3074, 0.0102, 0.1761], ["S", "1a", 0.3367, 0.8517, 0.8208], ["S", "1a", 0.3368, 0.5097, 0.6668], ["S", "1a", 0.494, 0.6827, 0.3541], ["S", "1a", 0.498, 0.5222, 0.0068], ["S", "1a", 0.643, 0.1889, 0.1839], ["S", "1a", 0.642, 0.3196, 0.519], ["S", "1a", 0.6676, 0.8534, 0.0056], ["S", "1a", 0.8039, 0.0047, 0.6632], ["S", "1a", 0.8262, 0.3257, 0.8549], ["S", "1a", 0.8303, 0.8468, 0.3404], ["S", "1a", 0.9847, 0.6752, 0.8395], ["S", "1a", 0.9811, 0.5141, 0.5091]], "relaxed_in": "r²SCAN+rVV10", "starting_structure": "a calculated one from the Materials Project"}, "ground_state": {"method": "r²SCAN+rVV10", "program": "dft", "energy_above_hull_meV_per_atom": 24, "magnetic_order": "antiferromagnetic", "kind_of_order_is_decided_in_this_method": false}, "notes_on_the_results": {"notes": ["The electrons did not reach self-consistency.", "The remaining notes are on the crystal's structure and ground state.", "In r²SCAN+rVV10, a gap as narrow as this crystal's is often half the real one, or less."]}, "run_times": {"this_calculation": ["HSE06 single point (56 atoms, 8 k-points, spin-polarised): 4.5 min on 16 vCPUs (Intel Xeon).", "PBEsol+U DFPT permittivity and Born charges with their ground state (56 atoms, 3×3×3 k-mesh, further k-points of its own for the field's response, spin-polarised): 57 min on 16 vCPUs (Intel Xeon).", "pydefect, image-charge correction: 2 s on 4 vCPUs (AMD EPYC).", "HSE06 ΔSCF core-level binding energy from a ground state and a core-hole run, with its SCF unconverged (56 atoms, 8 k-points, spin-polarised): 58 min on 32 vCPUs (Intel Xeon).", "Together these used 48 vCPU-hours."]}}